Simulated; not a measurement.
{"material": "amorphous SiO₂/largely crystalline HfO₂ with an oxide layer of Tc, at 10.9×10¹⁴ cations/cm²", "family": "thinner and thicker dipole layers between amorphous silica and largely crystalline hafnia", "design": {"dopant": "Tc", "codopant": null, "share": 50, "cations": 12}, "added_cations_1e14_per_cm2": {"Tc": 10.88}, "method": "Learned potentials made this structure. NEP89 quenched the two films, and PET-MAD relaxed them, and then, with every mass set to 25 u, melted the middle of the stack at 5000 K, held it at 3200 K for 4.5 ps, cooled it to 1400 K in 9 ps and then to 100 K, and relaxed it. r²SCAN at 500 eV (PAW, Γ point, dipole correction) then relaxed it for up to 12 steps, towards 0.12 eV/Å. Atoms tagged 0 stayed where the potentials put them, and those tagged 2 moved as one body. The undoped stacks' and crystalline oxides' values were calculated beforehand in the DFT code, with the same PAW files. A threshold shift is the vacuum step of a blank, which is the same stack with a layer of HfO₂, less this stack's. In trials with Tc alone, at eight cations a cell, no chain of bonds joined the silica to the hafnia in 8 of 11 cells. The shift of such a cell is that of two separate faces with the oxide between them, and not of a bonded gate stack. The blank's layer has as many cations as this one. What HSE06 adds to the blank is taken from a blank with eight. No cell was tested for whether bonds still join the silica to the hafnia.", "check_against_measurements": "At this dose the method failed its check. With La, Al and Y, mean shifts from the blank were 0.37 V off, where predicting no shift gives 0.29, though the three came out in the measured order. From the stack with no layer, which wasn't the check's zero, they were 0.20 V off. The measured values were interpolated or scaled from other doses, and the other elements and quantities are unchecked at this one. No measured shift was compared for Tc.", "limits": "There is no silicon channel, gate metal or fixed charge, and the layer was put at the interface by hand. The potentials have no explicit long-range electrostatics. PET-MAD's energies favour large dipoles more than r²SCAN's do, so it probably exaggerates differences between layers. The slab's free faces can set its gap. The melt's height is fixed by an assumed volume for each oxide, which the added thickness mostly repeats.", "note": "This is one small glass. Its step scatters from glass to glass by 0.6 to 1.2 V, depending on the layer, so only the mean of many is a prediction. A state's shares are as the DFT code divides it among the atoms, and another division would give other shares.", "zero_of_the_shifts": "The blank only adds HfO₂ to HfO₂, which should shift nothing, yet its vacuum step lies 0.41 ± 0.05 V from that of the stack with no layer, for an unknown cause. So the zero of these shifts is unsure by about that much, and those from the blank were mostly more negative than the measured ones.", "left_out_of_the_mean_because": "the gap was under 0.2 eV", "r2SCAN": {"vacuum_step_hafnia_less_silica_eV": -1.954, "slab_gap_eV": 0.013, "highest_filled_state_shares": {"Si": 0.01, "O": 0.96, "Hf": 0.0, "Tc": 0.03}, "lowest_empty_state_shares": {"Si": 0.0, "O": 0.53, "Hf": 0.02, "Tc": 0.44}, "threshold_shift_V": 0.451, "largest_force_left_eV_per_angstrom": 0.407, "dopants": {"Tc": {"effective_coordination_number": 3.84, "oxygen_bond_angstrom": 1.72, "share_of_its_oxygens_on_Si": 0.04, "share_of_its_oxygens_on_Hf": 0.32}}, "Si_O_Si_bridges": 47, "oxygens_on_one_Si": 2, "O_O_bonds": 0}, "structure_from_the_learned_potentials": {"cell_angstrom": [10.5, 10.5, 35.0], "elements": "Si O O Si O O Si O O O O O O O O O O O Si Si O Si O O O O Si Si O O Si O O Si Si O Si O Si Si O O O O Si Si O O O O O O O Si Si O O O Si Si Si O O Si O O O Si O O O Si O O O O Hf O O O O Hf O O O O Hf O O O O O O Hf O Hf O O Hf O O O O Hf Hf Hf Hf Hf O Hf Hf Hf Hf O Hf Hf Hf O Hf O O O O Hf O Hf O O O O O O O O O O Hf O O Hf O Hf O O O O Tc Tc O O O O O O O O Tc O O Tc O O O O O O O O O O O O O O O O Tc O Tc O Tc O O Tc Tc O O O Tc O O O O Tc O O O Tc", "tags": "001001101000110110010000100110111011001001111000011011011100100101110101111211211112112222121222212212221121211121221122111221112212122211222112111111111111111111111111111111111111111111111111111111", "positions_angstrom": [[9.808, 4.388, 5.888], [6.827, 3.411, 7.682], [9.654, 6.607, 11.94], [0.954, 9.727, 6.336], [6.502, 7.398, 5.34], [4.87, 6.943, 9.835], [3.03, 4.534, 9.085], [2.878, 5.903, 8.244], [8.58, 7.487, 9.663], [0.759, 0.532, 5.35], [5.803, 4.938, 5.892], [9.678, 7.114, 7.344], [6.148, 4.698, 9.898], [4.657, 0.9, 11.498], [9.866, 4.404, 7.503], [2.86, 8.328, 8.896], [10.053, 0.93, 11.631], [4.779, 7.23, 7.177], [6.358, 0.833, 6.324], [8.752, 0.133, 11.049], [8.28, 4.0, 5.494], [10.03, 7.358, 5.78], [0.396, 3.266, 5.396], [7.738, 0.859, 7.222], [6.126, 2.09, 9.747], [0.888, 8.255, 5.654], [6.811, 3.658, 6.086], [9.625, 7.813, 10.871], [0.979, 10.46, 9.562], [4.859, 0.7, 7.04], [10.468, 3.912, 8.966], [2.805, 9.661, 11.078], [4.14, 2.813, 14.838], [3.263, 0.778, 7.474], [5.832, 3.444, 8.937], [3.549, 4.871, 10.604], [3.914, 7.117, 8.52], [10.159, 9.804, 7.358], [6.074, 1.637, 11.306], [6.037, 6.415, 6.535], [4.265, 3.652, 8.501], [0.158, 4.133, 12.452], [7.353, 0.701, 11.589], [1.586, 3.905, 8.925], [5.036, 5.579, 10.706], [0.844, 1.93, 6.2], [7.196, 6.24, 7.694], [6.655, 10.052, 5.343], [10.175, 5.834, 5.214], [2.096, 1.738, 11.06], [9.788, 4.893, 10.063], [2.39, 1.992, 6.764], [0.66, 8.011, 10.352], [3.296, 0.671, 10.702], [7.415, 8.677, 5.737], [9.001, 9.125, 11.541], [10.304, 2.47, 9.71], [3.448, 0.844, 9.077], [9.21, 0.554, 7.869], [8.287, 7.394, 8.112], [0.638, 1.312, 10.485], [6.299, 2.237, 5.479], [8.869, 8.301, 5.092], [1.822, 9.054, 9.931], [10.222, 1.77, 7.4], [8.083, 4.519, 12.161], [9.783, 4.841, 17.351], [6.591, 4.356, 12.741], [7.6, 8.695, 7.379], [8.813, 0.258, 9.414], [2.43, 9.941, 7.004], [9.531, 5.017, 11.676], [6.336, 0.013, 26.311], [1.515, 1.91, 13.715], [0.846, 4.978, 24.224], [6.267, 9.05, 29.896], [10.448, 1.357, 22.628], [0.854, 8.468, 24.876], [2.769, 9.053, 29.898], [9.744, 0.025, 26.303], [8.416, 8.457, 25.132], [9.517, 8.396, 23.338], [6.753, 1.782, 19.534], [4.514, 6.648, 27.894], [4.031, 1.269, 21.505], [1.221, 2.045, 21.132], [4.512, 2.65, 29.47], [9.765, 6.612, 29.855], [1.016, 9.372, 28.085], [2.766, 3.798, 29.907], [1.515, 10.454, 23.34], [6.263, 1.357, 29.841], [2.8, 5.482, 26.296], [2.766, 10.487, 28.364], [1.008, 1.402, 27.885], [6.268, 10.488, 28.368], [4.512, 1.397, 27.884], [0.299, 4.516, 20.322], [9.767, 10.492, 28.371], [9.767, 9.055, 29.903], [6.252, 7.11, 24.256], [4.517, 9.37, 28.079], [8.016, 1.401, 27.889], [4.517, 7.904, 29.474], [0.945, 0.113, 25.322], [6.058, 8.348, 22.758], [1.013, 2.65, 29.475], [4.52, 6.431, 25.626], [6.26, 3.798, 29.898], [1.21, 6.423, 25.567], [9.721, 3.645, 24.757], [8.043, 0.242, 25.282], [8.018, 7.904, 29.475], [4.196, 1.415, 24.304], [6.264, 5.238, 28.374], [2.764, 5.239, 28.38], [7.944, 6.536, 25.498], [8.259, 2.184, 24.868], [1.016, 7.906, 29.48], [9.764, 1.359, 29.845], [6.283, 5.602, 26.288], [2.712, 0.013, 26.194], [10.478, 10.118, 21.18], [9.766, 5.242, 28.381], [8.019, 6.65, 27.893], [2.338, 8.516, 23.146], [2.808, 6.94, 24.312], [7.416, 4.682, 19.701], [8.017, 4.124, 28.088], [8.02, 9.373, 28.082], [2.106, 3.198, 18.651], [2.766, 6.611, 29.851], [8.569, 1.347, 21.579], [2.762, 1.356, 29.836], [1.015, 4.125, 28.093], [6.269, 6.608, 29.845], [0.139, 5.46, 22.33], [7.566, 7.834, 14.951], [4.511, 4.121, 28.083], [8.014, 2.652, 29.475], [9.763, 3.801, 29.907], [4.576, 10.228, 25.497], [0.468, 2.013, 24.586], [1.012, 6.653, 27.897], [2.57, 9.096, 21.046], [7.731, 4.587, 24.381], [6.149, 8.488, 14.057], [0.489, 3.186, 14.044], [4.4, 5.065, 16.313], [6.059, 2.912, 12.275], [5.874, 2.826, 25.872], [10.012, 2.251, 18.877], [9.492, 7.505, 16.685], [10.187, 10.037, 17.135], [1.269, 4.144, 15.181], [6.118, 2.504, 23.002], [9.031, 9.288, 16.159], [6.502, 4.376, 14.356], [7.942, 8.592, 22.231], [5.0, 0.861, 22.783], [9.402, 9.778, 14.596], [4.2, 9.546, 23.305], [5.984, 2.89, 16.835], [1.683, 0.214, 18.971], [4.725, 4.583, 21.008], [7.579, 7.299, 18.935], [0.711, 7.518, 22.366], [9.22, 6.326, 21.029], [9.259, 6.419, 23.747], [8.26, 10.046, 19.437], [9.868, 3.508, 22.754], [5.997, 10.15, 14.342], [9.189, 5.346, 14.741], [9.718, 5.373, 26.146], [4.446, 8.334, 25.711], [6.077, 10.205, 21.249], [3.64, 5.85, 21.115], [4.958, 4.689, 24.143], [5.247, 3.794, 15.625], [7.565, 9.909, 16.681], [7.66, 6.248, 20.239], [5.591, 5.544, 12.212], [7.26, 5.54, 16.715], [1.197, 9.523, 20.051], [7.44, 0.578, 20.457], [6.408, 6.662, 21.391], [9.462, 10.438, 23.74], [3.257, 6.352, 19.564], [6.249, 3.556, 24.431], [6.324, 8.266, 12.381], [0.656, 8.174, 19.215], [4.128, 7.289, 22.077], [4.734, 7.705, 14.549], [0.799, 2.979, 19.671], [6.408, 10.301, 23.819], [2.198, 5.224, 21.878], [9.589, 2.542, 14.715], [8.874, 5.824, 16.33]]}, "structure_after_r2SCAN": {"cell_angstrom": [10.5, 10.5, 35.0], "elements": "Si O O Si O O Si O O O O O O O O O O O Si Si O Si O O O O Si Si O O Si O O Si Si O Si O Si Si O O O O Si Si O O O O O O O Si Si O O O Si Si Si O O Si O O O Si O O O Si O O O O Hf O O O O Hf O O O O Hf O O O O O O Hf O Hf O O Hf O O O O Hf Hf Hf Hf Hf O Hf Hf Hf Hf O Hf Hf Hf O Hf O O O O Hf O Hf O O O O O O O O O O Hf O O Hf O Hf O O O O Tc Tc O O O O O O O O Tc O O Tc O O O O O O O O O O O O O O O O Tc O Tc O Tc O O Tc Tc O O O Tc O O O O Tc O O O Tc", "tags": "001001101000110110010000100110111011001001111000011011011100100101110101111211211112112222121222212212221121211121221122111221112212122211222112111111111111111111111111111111111111111111111111111111", "positions_angstrom": [[9.808, 4.388, 5.888], [6.827, 3.411, 7.682], [9.64, 6.678, 11.928], [0.954, 9.727, 6.336], [6.502, 7.398, 5.34], [4.86, 6.964, 9.842], [3.032, 4.532, 9.08], [2.878, 5.903, 8.244], [8.572, 7.523, 9.663], [0.759, 0.532, 5.35], [5.803, 4.938, 5.892], [9.678, 7.114, 7.344], [6.146, 4.727, 9.889], [4.653, 0.969, 11.517], [9.866, 4.404, 7.503], [2.856, 8.33, 8.906], [10.062, 0.952, 11.629], [4.779, 7.23, 7.177], [6.358, 0.833, 6.324], [8.745, 0.188, 11.051], [8.28, 4.0, 5.494], [10.03, 7.358, 5.78], [0.396, 3.266, 5.396], [7.738, 0.859, 7.222], [6.139, 2.142, 9.789], [0.888, 8.255, 5.654], [6.811, 3.658, 6.086], [9.612, 7.878, 10.86], [0.995, 10.501, 9.559], [4.859, 0.7, 7.04], [10.479, 3.934, 8.96], [2.822, 9.694, 11.077], [4.498, 2.934, 15.295], [3.263, 0.778, 7.474], [5.834, 3.465, 8.935], [3.552, 4.875, 10.602], [3.914, 7.117, 8.52], [10.159, 9.804, 7.358], [6.075, 1.707, 11.347], [6.037, 6.415, 6.535], [4.265, 3.652, 8.501], [0.181, 4.262, 12.488], [7.356, 0.765, 11.618], [1.595, 3.893, 8.911], [5.03, 5.594, 10.695], [0.844, 1.93, 6.2], [7.196, 6.24, 7.694], [6.655, 10.052, 5.343], [10.175, 5.834, 5.214], [2.096, 1.765, 11.084], [9.831, 4.94, 10.057], [2.39, 1.992, 6.764], [0.649, 8.081, 10.361], [3.301, 0.713, 10.704], [7.415, 8.677, 5.737], [8.965, 9.173, 11.553], [10.298, 2.502, 9.724], [3.454, 0.866, 9.081], [9.21, 0.554, 7.869], [8.287, 7.394, 8.112], [0.644, 1.345, 10.486], [6.299, 2.237, 5.479], [8.869, 8.301, 5.092], [1.833, 9.092, 9.926], [10.222, 1.77, 7.4], [8.106, 4.571, 12.123], [10.088, 5.924, 17.338], [6.626, 4.437, 12.735], [7.6, 8.695, 7.379], [8.813, 0.279, 9.421], [2.43, 9.941, 7.004], [9.55, 5.093, 11.654], [6.627, 0.852, 26.355], [1.354, 2.086, 13.954], [1.172, 5.746, 24.235], [6.561, 9.79, 29.918], [10.754, 2.091, 22.658], [1.083, 9.229, 24.868], [3.063, 9.793, 29.919], [10.037, 0.749, 26.331], [8.63, 9.239, 25.122], [9.788, 9.175, 23.337], [6.952, 2.787, 19.723], [4.808, 7.387, 27.915], [4.333, 2.131, 21.609], [1.388, 2.757, 21.04], [4.806, 3.389, 29.491], [10.059, 7.351, 29.876], [1.31, 10.112, 28.106], [3.06, 4.538, 29.929], [1.799, 11.197, 23.355], [6.557, 2.096, 29.862], [3.073, 6.225, 26.318], [3.06, 11.227, 28.386], [1.302, 2.142, 27.906], [6.562, 11.228, 28.389], [4.806, 2.137, 27.906], [0.64, 5.372, 20.365], [10.061, 11.231, 28.392], [10.061, 9.795, 29.924], [6.616, 7.687, 24.112], [4.811, 10.11, 28.1], [8.31, 2.14, 27.91], [4.811, 8.643, 29.496], [1.243, 0.827, 25.361], [6.339, 9.073, 22.778], [1.307, 3.389, 29.496], [4.814, 7.12, 25.65], [6.554, 4.538, 29.919], [1.474, 7.186, 25.604], [10.073, 4.366, 24.8], [8.335, 0.982, 25.322], [8.312, 8.644, 29.497], [4.465, 2.172, 24.411], [6.558, 5.978, 28.395], [3.058, 5.979, 28.402], [8.244, 7.293, 25.467], [8.568, 2.944, 24.92], [1.31, 8.646, 29.501], [10.058, 2.099, 29.867], [6.594, 6.279, 26.276], [3.018, 0.615, 26.21], [10.656, 10.752, 21.297], [10.06, 5.981, 28.402], [8.313, 7.39, 27.914], [2.599, 9.265, 23.133], [3.117, 7.822, 24.461], [7.379, 5.71, 19.421], [8.31, 4.864, 28.109], [8.314, 10.112, 28.104], [2.352, 3.942, 18.644], [3.06, 7.35, 29.872], [8.881, 2.167, 21.601], [3.056, 2.096, 29.857], [1.309, 4.865, 28.114], [6.563, 7.348, 29.867], [0.436, 6.202, 22.356], [7.722, 8.439, 14.795], [4.805, 4.861, 28.104], [8.308, 3.392, 29.496], [10.057, 4.54, 29.928], [4.911, 10.885, 25.563], [0.781, 2.728, 24.639], [1.306, 7.392, 27.918], [2.773, 9.821, 21.031], [8.079, 5.315, 24.399], [6.186, 8.742, 13.954], [0.513, 3.515, 14.168], [4.752, 5.363, 16.477], [6.074, 2.973, 12.345], [6.267, 3.577, 26.018], [10.216, 3.222, 18.81], [9.737, 8.487, 16.359], [10.082, 11.132, 16.823], [1.46, 4.54, 15.102], [6.446, 3.178, 23.17], [8.986, 10.182, 15.973], [6.646, 4.599, 14.352], [8.211, 9.23, 22.212], [5.235, 1.64, 22.905], [9.042, 10.714, 14.378], [4.442, 10.359, 23.356], [6.598, 3.399, 16.985], [1.646, 0.762, 18.924], [5.2, 5.328, 21.412], [8.448, 8.156, 19.037], [0.967, 8.245, 22.365], [9.136, 6.668, 21.335], [9.612, 7.202, 23.847], [8.407, 11.014, 19.372], [10.227, 4.223, 22.809], [5.759, 10.365, 14.148], [9.441, 6.056, 14.702], [10.031, 6.103, 26.187], [5.125, 9.009, 25.696], [6.388, 11.105, 21.374], [4.112, 6.589, 21.269], [5.245, 5.345, 24.243], [5.604, 4.082, 15.812], [7.483, 10.483, 16.651], [7.864, 7.1, 20.198], [5.603, 5.601, 12.199], [7.528, 6.442, 16.648], [1.31, 10.126, 20.1], [7.679, 1.505, 20.497], [6.409, 7.759, 20.993], [9.717, 11.207, 23.756], [3.891, 6.952, 19.659], [6.597, 4.308, 24.57], [6.333, 8.385, 12.291], [0.739, 8.725, 19.382], [4.36, 8.096, 22.255], [4.984, 7.733, 14.601], [1.029, 3.82, 19.649], [6.65, 10.996, 23.897], [2.584, 6.024, 21.9], [9.577, 3.176, 14.976], [9.13, 6.735, 16.21]]}, "run_times": ["melt and quench of 2 cells with the learned potential PET-MAD, 64 runs (198 atoms): 2,517 to 8,341 s each on 4 vCPUs (AMD EPYC, Intel Xeon).", "r²SCAN relaxation, 91 runs (198 atoms): 390 to 1,770 s each on 16 vCPUs (AMD EPYC, Intel Xeon).", "HSE06 single point (198 atoms): 1,706 s on 16 vCPUs (AMD EPYC).", "r²SCAN relaxation, 2 runs (198 atoms): 1,779 to 1,845 s each on 16 vCPUs (AMD EPYC, Intel Xeon)."]}